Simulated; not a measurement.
{"formula": "NaBiO3", "space_group": "R-3", "property": "infrared spectrum", "method": {"name": "r²SCAN, from the harmonic vibrations at Γ and the Born charges", "program": "dft", "known_error": "In our tests of r²SCAN on 200 measured infrared and Raman lines of 41 crystals, half of the frequencies were within 1.6% and nine in ten within 7%, soft ones worst, but no intensity was compared with a measurement."}, "notes": ["By symmetry, the optical modes are 5Ag + 5Eg, seen in Raman spectra alone; and 4Au + 4Eu, seen in infrared spectra alone.", "Only a few kinds of bond are examined in naming a mode's motion, so it may also stretch others.", "The lines are at their harmonic, transverse frequencies. Stability away from Γ wasn't calculated. Intensities are areas, averaged over directions and for a mole of the formula as it's written. A relative one has the largest as 100, and is null where symmetry forbids the line. Brackets give the direction of the field that is absorbed. Only the main shares of the kinetic energy are given.", "The values leave out spin–orbit coupling.", "The remaining notes are on the crystal's structure and ground state.", "The gap in r²SCAN is typically 20 to 30% too narrow, by our tests."], "structure": {"cell": {"a": 5.586, "c": 15.893}, "sites": [["Na", "6c", 0, 0, 0.1388], ["Bi", "6c", 0, 0, 0.3433], ["O", "18f", 0.0169, 0.3869, 0.9254]], "relaxed_in": "r²SCAN", "starting_structure": "a measured one from the Crystallography Open Database"}, "values": {"infrared_active_lines": 8, "strongest_line_cm-1": 428, "its_intensity_km_per_mol": 1029, "total_intensity_km_per_mol": 2543, "highest_polar_longitudinal_frequency_cm-1": 581, "lines": [{"frequency_cm-1": 99, "symmetry": "Ag", "relative_intensity": null, "raman_active": true, "kinetic_energy": "Bi 94%"}, {"frequency_cm-1": 165, "symmetry": "Eu (⊥ c)", "relative_intensity": 0, "raman_active": false, "kinetic_energy": "Na 87%"}, {"frequency_cm-1": 181, "symmetry": "Au (∥ c)", "relative_intensity": 11, "raman_active": false, "kinetic_energy": "Na 68%, O 30%"}, {"frequency_cm-1": 182, "symmetry": "Eg", "relative_intensity": null, "raman_active": true, "kinetic_energy": "Na 50%, O 50%"}, {"frequency_cm-1": 189, "symmetry": "Ag", "relative_intensity": null, "raman_active": true, "kinetic_energy": "Na 96%"}, {"frequency_cm-1": 191, "symmetry": "Eg", "relative_intensity": null, "raman_active": true, "kinetic_energy": "Bi 54%, O 27%, Na 19%"}, {"frequency_cm-1": 221, "symmetry": "Eg", "relative_intensity": null, "raman_active": true, "kinetic_energy": "Bi 43%, Na 30%, O 27%"}, {"frequency_cm-1": 248, "symmetry": "Au (∥ c)", "relative_intensity": 0, "raman_active": false, "kinetic_energy": "O 69%, Na 24%"}, {"frequency_cm-1": 261, "symmetry": "Eu (⊥ c)", "relative_intensity": 78, "raman_active": false, "kinetic_energy": "O 90%"}, {"frequency_cm-1": 263, "symmetry": "Ag", "relative_intensity": null, "raman_active": true, "kinetic_energy": "O 99%"}, {"frequency_cm-1": 408, "symmetry": "Eg", "relative_intensity": null, "raman_active": true, "kinetic_energy": "O 99%", "motion": "stretches Bi–O"}, {"frequency_cm-1": 428, "symmetry": "Eu (⊥ c)", "relative_intensity": 100, "raman_active": false, "kinetic_energy": "O 94%", "motion": "stretches Bi–O"}, {"frequency_cm-1": 479, "symmetry": "Au (∥ c)", "relative_intensity": 27, "raman_active": false, "kinetic_energy": "O 85%, Bi 15%", "motion": "stretches Bi–O"}, {"frequency_cm-1": 492, "symmetry": "Eu (⊥ c)", "relative_intensity": 29, "raman_active": false, "kinetic_energy": "O 98%", "motion": "stretches Bi–O"}, {"frequency_cm-1": 501, "symmetry": "Ag", "relative_intensity": null, "raman_active": true, "kinetic_energy": "O 97%", "motion": "stretches Bi–O"}, {"frequency_cm-1": 560, "symmetry": "Eg", "relative_intensity": null, "raman_active": true, "kinetic_energy": "O 97%", "motion": "stretches Bi–O"}, {"frequency_cm-1": 563, "symmetry": "Ag", "relative_intensity": null, "raman_active": true, "kinetic_energy": "O 100%", "motion": "stretches Bi–O"}, {"frequency_cm-1": 567, "symmetry": "Au (∥ c)", "relative_intensity": 1, "raman_active": false, "kinetic_energy": "O 99%", "motion": "stretches Bi–O"}]}, "ground_state": {"method": "r²SCAN", "program": "dft", "energy_above_hull_meV_per_atom": 0, "magnetic_order": "none"}, "notes_on_the_results": {"notes": ["The Born charges, as means over directions and each element's atoms, are 1.18 for Na, 4.28 for Bi and −1.82 for O. A line's dipole needn't follow from the mean Born charges, since their principal values run from 2.38 to 5.23 for Bi and from −2.78 to −1.19 for O."]}, "run_times": {"this_property": ["r²SCAN DFPT Γ-point phonons, permittivity and Born charges with their ground state (10 atoms, 100 k-points, further k-points of its own for the field's response): 55 s on 4 vCPUs (AMD EPYC 9R45)."]}}